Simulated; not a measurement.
{"formula": "Na4La3CeSe8", "space_group": "R-3m", "property": "refractive index and optical absorption", "method": {"name": "r²SCAN+rVV10 by independent particles, moved to HSE06's gap, without excitons, local fields, phonons or spin–orbit coupling", "program": "dft", "known_error": "We have no test on magnets, and in our tests on 54 other crystals with direct gaps over 1.2 eV, it missed the refractive index measured below the gap by 3% on average."}, "notes": ["Spin–orbit coupling, which is left out, splits a partly filled f shell, and may change the gap and this spectrum markedly.", "The onsets share the error of HSE06's gap. We have no test on such magnets, and in our tests on 44 magnetic insulators of 3d metals HSE06 missed the measured gap by 0.7 eV on average.", "The remaining notes are on the crystal's structure and ground state.", "r²SCAN leaves the 4f electron of trivalent Ce at the Fermi level, which can make an insulator a metal. A partly filled 4f shell has several states in r²SCAN, and a calculation can end in one that is up to 0.1 eV per atom above the lowest.", "r²SCAN+rVV10 can choose the wrong magnetic order, or give one to a crystal that really has none."], "caution": "Some of these results are doubtful; see the notes after them.", "structure": {"cell": {"a": 8.678, "c": 20.52}, "sites": [["Na", "3a", 0, 0, 0], ["Na", "9e", 0.5, 0, 0], ["La", "9d", 0.5, 0, 0.5], ["Ce", "3b", 0, 0, 0.5], ["Se", "6c", 0, 0, 0.2476], ["Se", "18h", 0.1655, 0.8345, 0.5805]], "relaxed_in": "r²SCAN+rVV10", "starting_structure": "a calculated one from the Alexandria database"}, "values": {"refractive_index_at_long_wavelengths": 2.17, "electronic_permittivity": 4.71, "refractive_index_at_589_nm": 2.25, "refractive_index_at_589_nm_by_polarisation": {"across c": 2.29, "along c": 2.17}, "birefringence_at_long_wavelengths": 0.103, "birefringence_at_589_nm": 0.118, "abbe_number": 21, "onset_of_direct_absorption_at_1_per_μm_eV": 4.56, "onset_above_band_gap_eV": 1.74, "onset_of_direct_absorption_at_10_per_μm_eV": 4.83, "direct_absorption_at_589_nm_per_μm": 0, "efficiency_of_an_ideal_solar_cell_0.5_μm_thick_by_direct_absorption_percent": 1.9}, "ground_state": {"method": "r²SCAN+rVV10", "program": "dft", "energy_above_hull_meV_per_atom": 0, "magnetic_order": "ferromagnetic", "kind_of_order_is_decided_in_this_method": false}, "notes_on_the_results": {"notes": ["Every transition is moved up by 1.85 eV, which makes the least direct gap 2.82 eV, as in HSE06. That is also its band gap. The calculated cell is nearly 4 copies of a smaller one, whose bands it folds together, so the least direct gap here may be an indirect gap of that smaller cell.", "The transition across r²SCAN+rVV10's least direct gap, at Γ in this cell's folded zone, is weak: its Kane energy 2|p|²/m is 0.03 eV, as a mean over polarisations (0.04 across c and 0.02 along c). That is summed over the 3 transitions within about 0.03 eV of the lowest. The first transition at that point whose mean Kane energy is 1 eV or more lies 2.03 eV higher.", "Direct absorption that is under 1 per μm, but can still matter in a thick piece, begins at the least direct gap of 2.82 eV.", "The polarisations' onsets lie close together: their spread, from where one reaches 1 per μm to where all do, is 0.01 eV.", "Up to 10 eV, the mean ε₂, smoothed by 0.1 eV, has peaks of 7.7 at 5.4 eV and 9.3 at 7.9 eV.", "Sunlight (AM1.5G) offers 3.0 mA/cm² above the band gap of 2.82 eV, of which a film 500 nm thick on a mirror, with no reflection at its front, absorbs 0.8. With only the radiative loss of a perfect absorber with that gap, a film's efficiency would be 1.9%. That is as uncertain as the absorption near the edge.", "The shift exceeds the gap that it corrects, so the strength of the absorption near the edge is uncertain. Where that absorption is strong, the index is uncertain too, even at long wavelengths. In a magnet one shift for all transitions is crude, and those within an ion's own shell, which colour many such crystals, are missing. r²SCAN+rVV10 misplaces the f levels of La and Ce, so the transitions from or to them are unreliable.", "The remaining notes are on the crystal's structure and ground state.", "The magnetic order is undecided, since the lowest states are too close to rank with confidence. The spins lie 8.5 Å or more apart and hardly couple, so they would be paramagnetic at all but the lowest temperatures.", "Beside the open 4f shell of trivalent Ce, the gap in r²SCAN+rVV10 usually opens at the 4f levels, and one of this size was typically a third of HSE06's in our tests."]}, "run_times": {"this_property": ["HSE06 single point with band energies (16 atoms, 16 k-points, bands at 4 k-points, spin-polarised): 4.0 min on 16 vCPUs (Intel Xeon).", "r²SCAN+rVV10 single point with independent-particle optics, 2 runs (16 atoms, 108 k-points, spin-polarised): 78 s (1 k-point for the optics, 73 empty bands) and 70 min (128 empty bands, k·p interpolation between the k-points) on 16 vCPUs (Intel Xeon).", "Together these used 20 vCPU-hours."]}}